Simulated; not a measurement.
{"formula": "PtGe", "space_group": "Pnma", "property": "relaxed structure and ground state", "method": {"name": "PBEsol", "program": "dft", "in_general": "The crystal is relaxed with density functional theory in a plane-wave PAW code, using PBEsol, a GGA functional, with spin. DFT starts from a learned potential's guess (PET-MAD or PET-OMat) where that lies near the starting structure, and from the starting structure too where the guess goes far. A few collinear magnetic orders are tried wherever a moment survives, and the relaxation keeps the starting symmetry unless such an order lowers it. All this is at 0 K, for perfectly ordered crystals, without zero-point energy, spin–orbit coupling, a Hubbard U or long-range dispersion forces."}, "values": {"volume_Å3_per_atom": 16.17, "density_g_per_cm3": 13.75, "formation_energy_eV_per_atom": -0.506, "band_gap_eV": 0.0, "magnetic_order": "none"}, "structure": {"cell": {"a": 5.734, "b": 3.711, "c": 6.079}, "sites": [["Pt", "4c", -0.0006, 0.25, 0.1909], ["Ge", "4c", 0.3153, 0.25, 0.9112]], "relaxed_in": "PBEsol", "starting_structure": "a measured one from the Crystallography Open Database", "before_relaxation": {"space_group": "Pnma", "cell": {"a": 5.719, "b": 3.697, "c": 6.084}, "sites": [["Pt", "4c", 0.0005, 0.25, 0.1908], ["Ge", "4c", 0.315, 0.25, 0.91]]}}, "measured": ["Measured at an unlisted temperature: a = 5.719 Å, b = 3.697 Å and c = 6.084 Å (Graeber et al., Acta Crystallographica B 29, 1991, 1973; COD 2107071). The relaxed volume is 0.6% larger. In the measured cell, the relaxed fractional coordinates put every atom within 0.01 Å of its measured place."], "notes_on_the_results": {"notes": ["Relaxed PtGe: space group Pnma, 8 atoms in the primitive cell, 16.17 Å³ per atom, 13.75 g/cm³", "Neighbours: Pt has 6 Ge at 2.48 to 2.66 Å and 4 Pt (2 at 2.96 and 2 at 2.97 Å). Ge has 6 Pt at 2.48 to 2.66 Å. The shortest Ge–Ge distance is 3.02 Å.", "Formation energy: −0.506 eV per atom, from fcc Pt (space group Fm-3m) and Ge (space group Fd-3m).", "Magnetism: no moments. No lower state came from starting with parallel spins.", "Band gap (PBEsol): none, so it is a metal. Its electrons could fill whole bands, but these overlap the next by at least 1.53 eV. The density of states at the Fermi level, averaged over about 0.1 eV, is 0.25 per eV per atom."]}, "run_times": {"this_calculation": ["PBEsol single point, 5 runs (8 atoms): from 5 s (240 k-points, light settings) to 11 s (240 k-points, spin-polarised, light settings) on 4 vCPUs, summing to 43 s.", "PBEsol relaxation (8 atoms, 300 k-points, 6 steps): 22 s on 4 vCPUs (Intel Xeon).", "PBEsol single point with band energies (8 atoms, 350 k-points, bands at 305 k-points): 23 s on 4 vCPUs (Intel Xeon).", "Together these used 5.9 vCPU-minutes."]}}